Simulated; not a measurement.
{"formula": "NaHAt", "space_group": "P-1", "property": "refractive index and optical absorption", "method": {"name": "r²SCAN+rVV10 by independent particles, moved to HSE06's gap, without excitons, local fields, phonons or spin–orbit coupling", "program": "dft", "known_error": "In our tests on 54 crystals with direct gaps over 1.2 eV, it missed the refractive index measured below the gap by 3% on average, while Abbe numbers were about a quarter too high, and absorption near the edge was often only half the measured."}, "notes": ["If p, d or f levels of At form a band edge, spin–orbit coupling mixes them, which can shrink the spread between polarisations.", "The onsets rest on HSE06's gap, which is too narrow in such halides, and leave out excitons, which lower a real edge and so take back part of that error. In our tests on five, that gap lay from 1.5 eV under the measured edge of absorption to 0.3 above it.", "The remaining notes are on the crystal's structure and ground state.", "Nearly all the compounds of At from which the hull is built are copies of like elements' compounds, so a missing competing phase is likelier than usual.", "Spin–orbit coupling, left out unless a result names it, is strong in At. In our r²SCAN tests it raised four astatides' formation energies by 0.2 eV per At atom, lowered KAtF₄'s by as much, and narrowed the astatides' gaps by up to 0.9 eV.", "The gap in r²SCAN+rVV10 is typically 20 to 30% too narrow, by our tests.", "With spin–orbit coupling a gap in r²SCAN+rVV10 is usually too narrow, so it needn't be nearer the real one than the gap without."], "caution": "Some of these results are doubtful; see the notes after them.", "structure": {"cell": {"a": 5.326, "b": 5.673, "c": 6.608, "alpha": 88.06, "beta": 89.66, "gamma": 62.95}, "sites": [["Na", "2i", 0.1585, 0.1902, 0.245], ["H", "2i", 0.4768, 0.5574, 0.0339], ["At", "2i", 0.1661, 0.172, 0.744]], "relaxed_in": "r²SCAN+rVV10", "starting_structure": "a guess, made by putting other elements into another crystal's structure, with its cell estimated from like compounds, by learned potentials and a fit to DFT's volumes"}, "values": {"refractive_index_at_long_wavelengths": 1.83, "electronic_permittivity": 3.34, "refractive_index_at_589_nm": 1.89, "refractive_index_at_589_nm_by_polarisation": {"at 11° from a": 1.87, "at 20° from b": 1.87, "at 9° from c": 1.92}, "birefringence_at_long_wavelengths": 0.04, "birefringence_at_589_nm": 0.046, "abbe_number": 19, "onset_of_direct_absorption_at_1_per_μm_eV": 4.16, "onset_above_band_gap_eV": 0.03, "onset_of_direct_absorption_at_10_per_μm_eV": 4.67, "direct_absorption_at_589_nm_per_μm": 0, "efficiency_of_an_ideal_solar_cell_0.5_μm_thick_by_direct_absorption_percent": 0.0}, "ground_state": {"method": "r²SCAN+rVV10", "program": "dft", "energy_above_hull_meV_per_atom": 52, "magnetic_order": "none"}, "notes_on_the_results": {"notes": ["Every transition is moved up by 0.34 eV, which makes the least direct gap 4.13 eV, as in HSE06. That is also its band gap.", "The transition across r²SCAN+rVV10's least direct gap, at Γ, is allowed: its Kane energy 2|p|²/m is 3.35 eV, as a mean over polarisations.", "Some polarisation reaches 1 per μm at 4.13 eV, and at 4.60 eV all of them do, a spread of 0.47 eV. The first polarisation lies nearly perpendicular to the ab plane and the last at 30° from b, 85° apart.", "Up to 11 eV, the mean ε₂, smoothed by 0.1 eV, has peaks of 4.9 at 5.6 eV and 6.0 at 7.2 eV.", "Spin–orbit coupling, which is left out, narrows the least direct gap by 0.81 eV, and may move the onsets by as much."]}, "run_times": {"this_property": ["HSE06 single point with band energies (6 atoms, 48 k-points, bands at 5 k-points): 33 s on 16 vCPUs (Intel Xeon).", "r²SCAN+rVV10 single point with independent-particle optics, 2 runs (6 atoms, 100 k-points): 32 s (1 k-point for the optics, 16 empty bands) and 7.9 min (32 empty bands, k·p interpolation between the k-points) on 4 vCPUs (Intel Xeon).", "Together these used 43 vCPU-minutes."]}}